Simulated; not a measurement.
{"formula": "Sc4C5", "space_group": "Pbam", "property": "surface energy and work function", "of": {"face": "(2 0 1)", "termination": "C, with ScC at 0.21 Å beneath it as cut"}, "method": {"name": "r²SCAN on a slab", "program": "dft", "known_error": "In our r²SCAN tests, work functions were 0.2 eV too low on average and up to 0.7 (37 faces of 16 crystals), and five elements' mean surface energies within 21% of measurement; compounds' are untested."}, "notes": ["The surface stress is rough: in our test on one face of a metal, it went from 0.8 to 1.9 N/m with the mesh and the thickness.", "The slab is bare and stoichiometric. A learned potential (PET-OMat) chose its cut and starting positions, from which r²SCAN relaxed it. A reconstruction may have been missed, and no other thickness was tried."], "structure": {"cell": {"a": 6.122, "b": 11.16, "c": 3.383}, "sites": [["Sc", "4g", 0.1048, 0.1937, 0], ["Sc", "4h", 0.2402, 0.9569, 0.5], ["C", "2a", 0, 0, 0], ["C", "4h", 0.096, 0.6502, 0.5], ["C", "4h", 0.1417, 0.7664, 0.5]], "relaxed_in": "r²SCAN", "starting_structure": "a calculated one from the Open Quantum Materials Database", "slab": {"atoms": 90, "thickness_A": 11.3, "surface_cell": {"a": 9.12, "b": 11.16, "gamma": 90.0}}}, "values": {"surface_energy_J_per_m2": 1.15, "work_function_eV": 2.9, "tensile_surface_stress_averaged_over_directions_N_per_m": 1.5, "outer_atoms_move_out_from_slab_middle_A": {"C": -0.08}}, "ground_state": {"method": "r²SCAN", "program": "dft", "energy_above_hull_meV_per_atom": 19, "magnetic_order": "none"}, "notes_on_the_results": {"notes": ["The cut breaks 27.5 Sc–Sc (3.09 to 3.52 Å) and 19.6 Sc–C (2.29 to 2.54 Å) bonds per nm², besides 3.9 Sc–C (2.72 Å) contacts, for the two new faces together."]}, "run_times": {"this_property": ["The learned potential PET-OMat, first guess at the structure, which DFT may not use (18 atoms): 13 s on 4 vCPUs (Intel Xeon).", "The learned potential PET-OMat, screening and relaxations of candidate slabs, 4 runs: from 62 s (at most 112 atoms, 1 face) to 7.6 min (at most 200 atoms, 1 face) on 16 vCPUs, summing to 18 min.", "r²SCAN relaxation in a fixed cell (90 atoms, 16 k-points, cell with vacuum, 6 steps): 7 s on one H100 GPU.", "r²SCAN relaxation in a fixed cell, 2 runs (cell with vacuum): 22 s (18 atoms, 66 k-points, 7 steps) and 80 s (36 atoms, 44 k-points, 6 steps) on 16 vCPUs (Intel Xeon).", "r²SCAN single point, 6 runs: from 21 s (18 atoms, 144 k-points, cell with vacuum) to 3.7 min (90 atoms, 30 k-points, cell with vacuum) on 16 vCPUs, summing to 6.4 min.", "Together these used 6.9 vCPU-hours and 7 s of an H100.", "These runs were for 3 cuts of its faces together."]}}